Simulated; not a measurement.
{"formula": "SrCaHf2O6", "space_group": "Imm2", "property": "refractive index and optical absorption", "method": {"name": "r²SCAN by independent particles, moved to HSE06's gap, without excitons, local fields, phonons or spin–orbit coupling", "program": "dft", "known_error": "In our tests on 54 crystals with direct gaps over 1.2 eV, it missed the refractive index measured below the gap by 3% on average, while Abbe numbers were about a quarter too high, and absorption near the edge was often only half the measured."}, "notes": ["The remaining notes are on the crystal's structure and ground state.", "The gap in r²SCAN is typically 20 to 30% too narrow, by our tests."], "values": {"refractive_index_at_long_wavelengths": 1.96, "electronic_permittivity": 3.82, "refractive_index_at_589_nm": 1.99, "refractive_index_at_589_nm_by_polarisation": {"along a": 1.98, "along b": 1.99, "along c": 2.0}, "birefringence_at_long_wavelengths": 0.015, "birefringence_at_589_nm": 0.015, "abbe_number": 44, "onset_of_direct_absorption_at_1_per_μm_eV": 6.14, "onset_above_band_gap_eV": 0.38, "onset_of_direct_absorption_at_10_per_μm_eV": 6.42, "direct_absorption_at_589_nm_per_μm": 0, "efficiency_of_an_ideal_solar_cell_0.5_μm_thick_by_direct_absorption_percent": 0.0}, "structure": {"cell": {"a": 5.761, "b": 8.043, "c": 5.729}, "sites": [["Sr", "2a", 0, 0, 0], ["Ca", "2b", 0, 0.5, 0.0335], ["Hf", "4d", 0, 0.2501, 0.5109], ["O", "2a", 0, 0, 0.4262], ["O", "2b", 0, 0.5, 0.618], ["O", "8e", 0.2414, 0.303, 0.2502]], "relaxed_in": "r²SCAN", "starting_structure": "a calculated one, made by putting other elements into a structure from the Materials Project or the Crystallography Open Database and relaxing it with the learned potential PET-OMat"}, "ground_state": {"method": "r²SCAN", "program": "dft", "energy_above_hull_meV_per_atom": 20, "magnetic_order": "none"}, "notes_on_the_results": {"notes": ["Every transition is moved up by 1.05 eV, which makes the least direct gap 5.76 eV, as in HSE06. That is also its band gap.", "The transition across r²SCAN's least direct gap, at Γ, is weak: its Kane energy 2|p|²/m is 0.03 eV, as a mean over polarisations (0.10 along a, 0.00 along b and 0.00 along c). The first transition at that point whose mean Kane energy is 1 eV or more lies 0.53 eV higher.", "Direct absorption that is under 1 per μm, but can still matter in a thick piece, begins at the least direct gap of 5.76 eV.", "Some polarisation reaches 1 per μm at 6.08 eV, and at 6.23 eV all of them do, a spread of 0.15 eV. By axis, it is first reached at 6.08 eV along a, 6.23 eV along b and 6.13 eV along c.", "Up to 13 eV, the mean ε₂, smoothed, has peaks of 6.5 at 8.3 eV and 3.9 at 11.9 eV.", "The onsets share the error of HSE06's gap. In our tests on crystals other than halides to which it gave 4 to 6 eV, HSE06 missed 14 measured band gaps by 0.4 eV on average, nearly always too narrow, and 28 edges of absorption by as much, either way."]}, "run_times": {"this_property": ["HSE06 single point with band energies (10 atoms, 48 k-points, bands at 4 k-points): 16 s on 16 vCPUs (AMD EPYC).", "r²SCAN single point with independent-particle optics, 2 runs (10 atoms, 5×5×5 k-mesh): 20 s (1 k-point for the optics, 40 empty bands) and 3.0 min (50 empty bands) on 4 vCPUs (AMD EPYC).", "Together these used 18 vCPU-minutes."]}}